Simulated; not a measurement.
{"formula": "SiPN3", "space_group": "Cc", "property": "lattice thermal conductivity", "of": {"temperature_K": 300}, "method": {"name": "the phonons' Boltzmann equation with three-phonon, four-phonon and isotope scattering, and wave-like tunnelling between branches, on forces from r²SCAN", "program": "The DFT code, phono3py 4.13 and FourPhonon 1.3, with our own scripts for the force constants", "known_error": "In our test of r²SCAN near 300 K on 44 crystals that are bonded in three dimensions, it lay typically 13% above single crystals' measured values and 50% above polycrystals', and one in ten was off by a factor of 2."}, "notes": ["The conductivity is a mean over directions, for the perfect lattice as it is at 0 K, whether or not that survives to this temperature.", "The force constants were fitted to the forces in 142 randomly displaced supercells, with Born charges found by perturbation theory with r²SCAN.", "The strongest bonds set the cubic forces' share, which says little of a loosely held atom.", "The carriers' medians are weighted by the heat that each mode carries, and that of the free path needn't be the product of the other two. These medians follow whichever modes still carry the heat, so more scattering can raise them.", "Branches are counted from the lowest at each wavevector.", "The phonons' mesh has 350 wavevectors, and a listed mode's share of the heat is that of all its equivalent wavevectors together. The modes nearest Γ also stand for the longer waves that the mesh misses, so their shares, and those of the lowest frequencies, depend on the mesh.", "The grains' walls are taken to scatter every phonon. The values by axis within one grain include tunnelling.", "The crystal is taken as perfectly ordered, and any mixing of its elements on one kind of site, as in a solid solution, would usually lower the conductivity, and greatly if their masses differ widely.", "An element's sites are numbered in the order in which the structure lists them.", "Wavevectors q are in the reciprocal axes of the conventional cell. After ≡ comes the shortest equivalent one.", "The remaining notes are on the crystal's structure and ground state.", "The gap in r²SCAN is typically 20 to 30% too narrow, by our tests."], "caution": "The crystal's structure or ground state is in some doubt; see the notes after the results.", "values": {"conductivity_W_per_m_K": 97, "conductivity_by_axis_W_per_m_K": {"a": 98, "b": 88, "c": 100}, "isotopically_pure_conductivity_W_per_m_K": 98, "conductivity_in_100_nm_grains_W_per_m_K": 30, "conductivity_by_axis_within_one_100_nm_grain_W_per_m_K": {"a": 29, "b": 32, "c": 28}, "frequency_below_which_heat_is_carried_in_100_nm_grains_cm-1": {"50%": 183, "90%": 351}, "percent_of_heat_by_the_lowest_three_branches_in_100_nm_grains": 52, "lattice_thermal_diffusivity_mm2_per_s": 49, "isochoric_heat_capacity_MJ_per_m3_K": 1.96, "heat_carriers": {"median_free_path_nm": 330, "median_speed_km_per_s": 5.7, "median_lifetime_ps": 54, "percent_of_heat_capacity_that_carries_half_the_heat": 1.1}, "frequency_below_which_heat_is_carried_cm-1": {"50%": 112, "90%": 239}, "percent_of_heat_by_frequency_cm-1": {"0 to 50": 9, "50 to 100": 30, "100 to 150": 27, "150 to 200": 16, "200 to 250": 8, "250 to 300": 3, "300 to 350": 2, "over 350": 3}, "percent_of_heat_by_branch": {"1": 26, "2": 34, "3": 19, "4": 5, "5": 4, "6": 2, "7 to 60": 11}, "modes_that_carry_the_most_heat": [{"branch": 3, "at": "q = (0, 0, 1/5)", "equivalent_wavevectors": 2, "frequency_cm-1": 78, "speed_km_per_s": 11, "lifetime_ps": 160, "percent_of_heat": 3.1}, {"branch": 2, "at": "q = (0, 0, 1/5)", "equivalent_wavevectors": 2, "frequency_cm-1": 49, "speed_km_per_s": 6.8, "lifetime_ps": 350, "percent_of_heat": 2.8}, {"branch": 2, "at": "q = (1/7, 0, 0)", "equivalent_wavevectors": 2, "frequency_cm-1": 64, "speed_km_per_s": 7.0, "lifetime_ps": 240, "percent_of_heat": 2.8}, {"branch": 2, "at": "q = (0, 1/5, 1/5)", "equivalent_wavevectors": 4, "frequency_cm-1": 75, "speed_km_per_s": 7.1, "lifetime_ps": 170, "percent_of_heat": 2.7}, {"branch": 2, "at": "q = (1/7, 1/5, 0)", "equivalent_wavevectors": 4, "frequency_cm-1": 74, "speed_km_per_s": 6.5, "lifetime_ps": 160, "percent_of_heat": 2.5}, {"branch": 1, "at": "q = (0, 1/5, 1/5)", "equivalent_wavevectors": 4, "frequency_cm-1": 63, "speed_km_per_s": 6.2, "lifetime_ps": 190, "percent_of_heat": 2.4}, {"branch": 3, "at": "q = (0, 1/5, 0)", "equivalent_wavevectors": 2, "frequency_cm-1": 85, "speed_km_per_s": 12, "lifetime_ps": 91, "percent_of_heat": 2.2}, {"branch": 1, "at": "q = (0, 0, 1/5)", "equivalent_wavevectors": 2, "frequency_cm-1": 36, "speed_km_per_s": 5.0, "lifetime_ps": 420, "percent_of_heat": 1.9}], "heat_capacity_weighted_anharmonic_linewidth_percent_of_frequency": 0.34, "cubic_forces_at_classical_thermal_displacements_percent_of_harmonic": 11, "four_phonon_percent_of_heat_carrying_phonons_scattering": 4, "tunnelling_percent_of_conductivity": 0}, "structure": {"cell": {"a": 5.249, "b": 9.133, "c": 9.361, "beta": 90.18}, "sites": [["Si", "4a", 0, 0.1593, 0], ["Si", "4a", 0.1761, 0.3388, 0.2485], ["P", "4a", 0.0059, 0.1713, 0.4949], ["P", "4a", 0.1845, 0.331, 0.7462], ["N", "4a", 0.0749, 0.011, 0.4651], ["N", "4a", 0.1056, 0.4897, 0.7161], ["N", "4a", 0.2097, 0.2894, 0.4254], ["N", "4a", 0.222, 0.279, 0.919], ["N", "4a", 0.4612, 0.2844, 0.6749], ["N", "4a", 0.4698, 0.2848, 0.1693]], "relaxed_in": "r²SCAN", "starting_structure": "a calculated one from the Alexandria database"}, "ground_state": {"method": "r²SCAN", "program": "dft", "energy_above_hull_meV_per_atom": 17, "magnetic_order": "none"}, "notes_on_the_results": {"notes": ["The conductivity would be 4% higher without four-phonon scattering, and 1% lower in the relaxation-time approximation.", "Our own correction for the longest sound waves, which phono3py's mesh samples poorly, gives 15% of the conductivity.", "By the fitted force constants, the lowest optical mode at Γ is 180 cm⁻¹, moving the atoms mostly along b, with 40% of its kinetic energy on N (13% on N5 and 12% on N2), 31% on P (30% on P2) and 29% on Si (28% on Si2); and the lowest mode of the waves that double the cell, at the zone-boundary point q = (1, 0, 0) ≡ (0, 1, 0), is 89 cm⁻¹, moving the atoms mostly along a, with 46% of its kinetic energy on N (12% on N3 and 11% on N6), 28% on P (14% on P1 and 14% on P2) and 26% on Si (13% on Si2 and 13% on Si1). A mode can be low because its atoms are heavy, so these shares needn't show which atom is held most loosely.", "A separate calculation of its harmonic spectrum, by frozen waves, found no imaginary mode at its own wavevectors.", "The remaining notes are on the crystal's structure and ground state.", "Another structure of this formula, one from the Materials Project in space group P2_1, lies 8 meV per atom below the crystal."]}, "run_times": {"this_property": ["Drawing of randomly displaced supercells: 4 s on 4 vCPUs (AMD EPYC).", "r²SCAN single point, 128 runs: from 5 s (60 atoms, 2×2×2 k-mesh) to 17 s (100 atoms, 2×2×2 k-mesh) on 16 vCPUs (AMD EPYC), summing to 20 min.", "r²SCAN single point, 18 runs (60 atoms, 6 k-points): 11 to 15 s each on 4 vCPUs (AMD EPYC), summing to 3.8 min.", "r²SCAN DFPT permittivity and Born charges with their ground state (20 atoms, 48 k-points, further k-points of its own for the field's response): 14 s on 16 vCPUs (AMD EPYC).", "phono3py and FourPhonon, phonon Boltzmann transport with three-phonon scattering and randomly sampled four-phonon processes, after a fit of force constants to given forces (20 atoms, 350 three-phonon q-points): 13 min on 16 vCPUs (Intel Xeon).", "Together these used 9.1 vCPU-hours."]}}